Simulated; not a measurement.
{"formula": "VNiRuGe", "space_group": "I-4m2", "property": "Bader charges", "method": {"name": "r²SCAN, with Bader's analysis of the density", "program": "our DFT code", "known_error": "In our tests on over 100 crystals, our DFT code's and VASP's mean charges of an element differed by 0.01 e in the median, and by about 0.3 e at most, in perchlorates, where our DFT code's match a calculation with all the electrons."}, "notes": ["A Bader charge is not an oxidation state: in a salt it's usually smaller, and in an alloy it also counts how the atoms share the space.", "Our own script averages the atoms' charges, and gives any maximum of the density on a bond between two like atoms of a non-metal or metalloid to those atoms.", "Electrons between the atoms, as in an electride, count as an atom's unless the density has a maximum there.", "The remaining notes are on the crystal's structure and ground state.", "r²SCAN can give a metal moments that are too large, or that the real one lacks, and can choose the wrong order."], "structure": {"cell": {"a": 3.803, "c": 7.029}, "sites": [["V", "2a", 0, 0, 0], ["Ni", "2c", 0, 0.5, 0.25], ["Ru", "2d", 0, 0.5, 0.75], ["Ge", "2b", 0, 0, 0.5]], "relaxed_in": "r²SCAN", "starting_structure": "a calculated one from the Alexandria database"}, "values": {"mean_charges_e": {"V": 1.11, "Ni": -0.24, "Ru": -0.75, "Ge": -0.12}, "mean_basin_volumes_Å3": {"V": 9.4, "Ni": 11.6, "Ru": 16.2, "Ge": 13.7}}, "ground_state": {"method": "r²SCAN", "program": "our DFT code", "energy_above_hull_meV_per_atom": 61, "magnetic_order": "ferromagnetic"}, "run_times": {"this_property": ["Our DFT code, r²SCAN single point with Bader charges (4 atoms, 4,800 k-points, spin-polarised): 1.7 min on 4 vCPUs (AMD EPYC)."]}}